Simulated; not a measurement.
{"formula": "Cs3Mg2H7", "space_group": "I4/mmm", "property": "relaxed structure and formation energy", "method": {"name": "r²SCAN", "program": "dft", "known_error": "On compounds other than oxides and halides in our tests, it missed measured formation enthalpies by 0.06 eV per atom and volumes by 1.6% on average. Its competing phases and elements may have used any of our builds. Put on one zero, their energies agreed within 0.13 meV per atom in nine of ten, but about one magnetic run in fifty ended in another state."}, "notes": ["A learned potential took the relaxation's first steps, and DFT finished it. No distortion of lower symmetry was looked for, except any that an order of spins or orbitals brings, so the crystal may be unstable against one.", "The hull is built from a list of measured and predicted phases of these elements, in the same method. Most of those were relaxed by a learned potential and then loosely by DFT, which in a few left the potential's cell as it was.", "The formation energy leaves out zero-point energy, which matters with so much hydrogen.", "A label such as Cs1 counts that element's sites, in the structure's order.", "The formation energy is relative to bcc Cs, hcp Mg and H₂ molecules.", "Our list of phases has no other structure of this formula, so none was compared.", "The gap in r²SCAN is typically 20 to 30% too narrow, by our tests."], "values": {"formation_energy_eV_per_atom": -0.307, "energy_above_hull_meV_per_atom": 35, "cohesive_energy_eV_per_atom": 2.13, "band_gap_eV": 3.44, "gap_is_direct": false, "least_direct_gap_eV": 3.97, "density_g_per_cm3": 3.55, "volume_Å3_per_atom": 17.7, "magnetic_order": "none", "dimensions_of_bonding": 3, "is_polar": false, "nearest_neighbours_Å": {"Mg–H": 1.94, "Cs–H": 3.02}, "neighbours": {"Cs1": "12 H at 3.02 Å [CsH₁₂ cuboctahedron]", "Cs2": "9 H (8 at 3.03 and 1 at 3.31 Å)", "Mg": "6 H (1 at 1.94, 1 at 2.11 and 4 at 2.14 Å) [MgH₆ octahedron, uneven bonds]", "H1": "2 Mg at 2.11 Å (180° apart) and 4 Cs at 3.02 Å", "H2": "1 Mg at 1.94 Å and 5 Cs (4 at 3.03 and 1 at 3.31 Å)", "H3": "2 Mg at 2.14 Å (179° apart) and 4 Cs (2 at 3.02 and 2 at 3.03 Å)"}, "shortest_distances_of_other_pairs_Å": {"Cs–Mg": 3.69}, "lowest_mixture_of_other_formulas": [{"formula": "Cs4Mg3H10", "space_group": "Cmce", "share_of_atoms": 0.85, "formation_energy_eV_per_atom": -0.346, "structure_is_from": "the Materials Project"}, {"formula": "Cs3MgH5", "space_group": "I4/mcm", "share_of_atoms": 0.15, "formation_energy_eV_per_atom": -0.318, "structure_is_from": "the Materials Project"}], "energy_above_that_mixture_meV_per_atom": 35}, "structure": {"cell": {"a": 4.271, "c": 23.294}, "sites": [["Cs", "2a", 0, 0, 0], ["Cs", "4e", 0, 0, 0.1841], ["Mg", "4e", 0, 0, 0.4093], ["H", "2b", 0, 0, 0.5], ["H", "4e", 0, 0, 0.3262], ["H", "8g", 0, 0.5, 0.0916]], "relaxed_in": "r²SCAN", "before_relaxation": {"source": "a calculated one, made by putting other elements into a structure from the Materials Project or the Crystallography Open Database and relaxing it with the learned potential PET-OMat", "space_group": "I4/mmm", "cell": {"a": 4.312, "c": 23.359}, "sites": [["Cs", "2a", 0, 0, 0], ["Cs", "4e", 0, 0, 0.1819], ["Mg", "4e", 0, 0, 0.41], ["H", "2b", 0, 0, 0.5], ["H", "4e", 0, 0, 0.3268], ["H", "8g", 0, 0.5, 0.0909]]}}, "notes_on_the_results": {"notes": ["Through its 6 H, Mg shares corners with 5 Mg (Mg–H–Mg 179 to 180°). That count leaves out Cs.", "The relaxed crystal is itself among the listed phases, one from Alexandria.", "No moments survive from a start with parallel spins.", "The band gap is indirect, from a point near k = (0.45, 0, 0) to the zone-boundary point k = (0.5, 0.5, 0.5). The least direct gap lies at the zone-boundary point k = (0.5, 0, 0.5). Here k is in the reciprocal axes of the conventional cell."]}, "run_times": {"relaxation_and_ground_state": ["The learned potential PET-MAD, first guess at the structure, which DFT may not use (12 atoms): 17 s on 4 vCPUs (AMD EPYC).", "r²SCAN single point, 2 runs (12 atoms): 5 s (49 k-points, spin-polarised) and 6 s (243 k-points) on 4 vCPUs.", "r²SCAN relaxation (12 atoms, 49 k-points, 4 steps): 9 s on 4 vCPUs (Intel Xeon Platinum 8175M).", "r²SCAN single point with band energies (12 atoms, 49 k-points, bands at 48 k-points): 11 s on 16 vCPUs (AMD EPYC).", "r²SCAN single point with band energies, 2 runs (12 atoms, 49 k-points): 4 s (bands at 18 k-points) and 5 s (bands at 24 k-points) on 4 vCPUs (Intel Xeon 6975P-C).", "Together these used 6.0 vCPU-minutes."]}}